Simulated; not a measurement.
{"formula": "Sr3Cr2O7", "space_group": "I4/mmm", "property": "band gap", "method": {"name": "HSE06, without phonons or spin–orbit coupling", "program": "dft", "known_error": "In our tests on 44 magnetic insulators of 3d metals, HSE06 missed the measured gap, mostly an edge of absorption, by 0.7 eV on average, and was usually too wide."}, "notes": ["Those differ slightly, which adds to the error of any difference between the runs, and can by itself fail a check.", "Whether the gap is direct is judged in the zone of the magnetic cell, which is twice as large as the crystal's primitive cell and folds its bands.", "HSE06 can hold up moments and open a false gap in a compound that is really a metal, as many with one d electron or a mixed valence are.", "The remaining notes are on the crystal's structure and ground state.", "r²SCAN+U can choose the wrong magnetic order, or give one to a crystal that really has none."], "caution": "Some of these results are doubtful; see the notes after them.", "structure": {"cell": {"a": 3.854, "c": 19.803}, "sites": [["Sr", "2a", 0, 0, 0], ["Sr", "4e", 0, 0, 0.1817], ["Cr", "4e", 0, 0, 0.4041], ["O", "2b", 0, 0, 0.5], ["O", "4e", 0, 0, 0.3088], ["O", "8g", 0, 0.5, 0.0949]], "relaxed_in": "r²SCAN+U (U = 1 eV on Cr)", "starting_structure": "a calculated one, made by putting other elements into a structure from the Materials Project or the Crystallography Open Database and relaxing it with the learned potential PET-OMat"}, "values": {"band_gap_eV": 2.25, "gap_type": "direct", "least_direct_gap_eV": 2.25, "sizes_of_the_largest_moments_within_atomic_spheres_μB": {"Cr": 1.66}}, "ground_state": {"method": "r²SCAN+U", "program": "dft", "energy_above_hull_meV_per_atom": 14, "band_gap_eV": 0.51, "magnetic_order": "antiferromagnetic", "kind_of_order_is_decided_in_this_method": false}, "notes_on_the_results": {"notes": ["HSE06's state is the lower of two that were found with the d or f orbitals filled differently, by 61 meV per atom.", "The remaining notes are on the crystal's structure and ground state.", "The magnetic order is undecided, since a last start reached a state below the one that is given, and no other orders were tried there.", "Relaxed from bonds that are long and short in turn from ion to ion, which the starting structure's symmetry forbids, the crystal reaches a state with opposed spins that lies 18.5 meV per Cr below the state that is given, with a gap of about 0.5 eV. That shifts atoms by up to 0.05 Å, and the gain includes any tilts or other moves that come with it. So it would distort, and the values are the undistorted crystal's."]}, "run_times": {"this_property": ["HSE06 single point with band energies (24 atoms, 32 k-points, bands at 6 k-points, spin-polarised): 57 s on 16 vCPUs (AMD EPYC).", "PBEsol+U single point, 6 runs (24 atoms, 15 k-points, spin-polarised): 8 to 29 s each on 4 vCPUs, summing to 1.7 min.", "PBEsol+U search for the lowest filling of the orbitals (24 atoms, 15 k-points, spin-polarised, light settings): 3.6 min on 4 vCPUs (Intel Xeon 6975P-C).", "HSE06 single point with band energies (24 atoms, 32 k-points, bands at 6 k-points, spin-polarised): 8.3 min on 16 vCPUs (Intel Xeon).", "Together these used 2.8 vCPU-hours."]}}